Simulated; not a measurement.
{"formula": "Co2AlB2", "space_group": "P4/mbm", "property": "optical response and colour of a metal", "method": {"name": "r²SCAN", "program": "dft", "known_error": "In our tests on 21 metals, its reflectance near 633 nm missed the measured one by 4 percentage points in the median, but by 19 to 28 in copper, TiN and AuAl₂, and in an earlier test by 38 in VN."}, "notes": ["The spectrum is that of independent particles, without local fields or spin–orbit coupling. The free electrons' damping isn't calculated, but taken as 0.1 eV. The transitions between bands are smeared by 0.1 eV, and their lifetimes, which would smooth peaks and dips, are left out.", "A reflectance is a flat surface's at normal incidence, and the colour is that of its mirror reflection in daylight. They and ε are means over polarisations. The film is free-standing and has that mean ε, and the sunlight is AM1.5G. The sphere is far smaller than the wavelength, and a value for a range is a mean over photon energy.", "These are the figures of the magnetic order that is given, and can change much with that order. The plasma energy and colour can be far off if the moments are false. Its magnetic order, with its orbitals, has less symmetry than the structure, and so adds to any difference between polarisations. Domains, or warmth, would average that part out.", "The lowest plasmon is taken as the first energy at which ε₁ rises through zero with an ε₂ under 2, or under 5 if that zero is sharp. The strongest peak of energy loss can lie far higher. Over 8 eV ε₁ often grazes zero, so the plasmon can be many eV wide, and another zero could have counted. Its energy hasn't been tested against measurement.", "The remaining notes are on the crystal's structure and ground state.", "r²SCAN puts the magnetic metals Cr, Fe and Co too low in energy beside many of their compounds, so one that has been made can seem unstable, most of all where that element is among its competing phases.", "r²SCAN can give a metal moments that are too large, or that the real one lacks, and can choose the wrong order."], "caution": "The crystal's structure or ground state is in some doubt; see the notes after the results.", "values": {"unscreened_plasma_energy_of_free_electrons_eV": 3.09, "polarisation_of_plasmon_and_onset": "along c", "lowest_plasmon_eV": 23.75, "interband_onset_eV": null, "reflectance_percent": {"450 nm": 36, "550 nm": 36, "633 nm": 46, "650 nm": 48}, "permittivity_at_633_nm": {"ε1": -0.03, "ε2": 9.9}, "interband_ε2": {"0.5 eV": 50, "0.75 eV": 47, "1 eV": 35, "1.25 eV": 26, "1.5 eV": 17, "2 eV": 9.3, "3 eV": 11, "5 eV": 11}, "plasmonic_quality_−ε1/ε2_at_633_nm": 0.0, "colour_CIELAB": {"L*": 68, "a*": 6, "b*": 2, "C*": 6}, "sunlight_absorbed_by_an_opaque_piece_percent": 49, "daylight_through_a_10_nm_film_percent": 43, "width_of_hyperbolic_range_eV": null, "absorption_of_a_small_sphere_in_water_um2_per_um3": {"400 to 700 nm": 17, "700 to 1350 nm": 6.7}, "mean_interband_ε2_from_800_to_2500_nm": 34}, "structure": {"cell": {"a": 5.719, "c": 2.63}, "sites": [["Co", "4g", 0.178, 0.678, 0], ["Al", "2b", 0, 0, 0.5], ["B", "4h", 0.3892, 0.8892, 0.5]], "relaxed_in": "r²SCAN", "starting_structure": "a calculated one from the Alexandria database"}, "ground_state": {"method": "r²SCAN", "program": "dft", "energy_above_hull_meV_per_atom": 89, "magnetic_order": "antiferromagnetic", "kind_of_order_is_decided_in_this_method": false}, "notes_on_the_results": {"notes": ["The free electrons' plasma energy is 3.09 eV (2.6 across c and 3.9 along c). The plasmon is given for light polarised along c, where the crystal conducts best. That polarisation's ε₁ first rises through zero at 1.03 eV, but with an ε₂ of 19 that is too damped to count as a plasmon. The lowest zero that is sharp, or has little loss, is the plasmon at 23.75 eV.", "Up to 8 eV, the mean ε₂ of the transitions between bands has local peaks of 11 at 3.0 eV and 14 at 7.0 eV. For light polarised along c, the ε₂ of the transitions between bands is already over 1 at 0.3 eV, the lowest energy that is looked at, so no onset is given. A clear window, in which it stays under 1 just above the plasmon, is looked for only where the plasmon lies under 5 eV.", "At 633 nm, by axis, ε is −3.4 + 9.8i across c and 6.7 + 10i along c. Depending on the polarisation, it reflects 51% across c and 36% along c, a contrast of 15 points.", "Between 0.5 and 5 eV, a small sphere of it in water absorbs with its most prominent peak at 2.05 eV, where its cross-section for each volume is 19 μm² per μm³ and ε is −1.1 + 8.3i for the polarisation that absorbs most. By 5 eV that cross-section has risen further, to 25. The sphere's plasmon needs ε₁ near −3.5 and a small ε₂.", "From 1.34 eV to 2.13 eV, ε₁ is negative for one polarisation and positive for another, and that is the widest of several such stretches. But to count as hyperbolic it has to be larger in size than ε₂ in both, and no such range is 0.05 eV wide. Within that stretch it comes nearest at 1.80 eV, where ε is −6.0 + 13i across c and 6.1 + 11i along c.", "The order of its spins splits polarisations that the structure makes alike, so its contrast between polarisations and any hyperbolic range may owe something to that order, and aren't given as values.", "The remaining notes are on the crystal's structure and ground state.", "Another structure of this formula, one built by analogy with a form of Fe₂AlB₂, in space group Cmmm, lies 21 meV per atom below the crystal.", "The magnetic order is undecided, since the lowest states are too close to rank with confidence.", "In its magnetic order, a distortion strains the crystal by up to 0.2% and shifts atoms by up to 0.02 Å, which is averaged out in the structure that is given."]}, "run_times": {"this_property": ["r²SCAN single point with independent-particle optics (20 atoms, 468 k-points, 117-point k-mesh for the optics, 192 bands, k·p interpolation between the k-points, spin-polarised): 85 s on 16 vCPUs (AMD EPYC)."]}}